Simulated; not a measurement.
{"formula": "V5CrMn4", "space_group": "P4/mmm", "property": "Bader charges", "method": {"name": "r²SCAN, with Bader's analysis of the density", "program": "our DFT code", "known_error": "In our tests on over 100 crystals, our DFT code's and VASP's mean charges of an element differed by 0.01 e in the median, and by about 0.3 e at most, in perchlorates, where our DFT code's match a calculation with all the electrons."}, "notes": ["Sites are numbered by element in the order of the structure's list, and are given only where an element's atoms differ by 0.05 e or more.", "A Bader charge is not an oxidation state: in a salt it's usually smaller, and in an alloy it also counts how the atoms share the space.", "Our own script averages the atoms' charges, and gives any maximum of the density on a bond between two like atoms of a non-metal or metalloid to those atoms.", "Electrons between the atoms, as in an electride, count as an atom's unless the density has a maximum there.", "The remaining notes are on the crystal's structure and ground state.", "r²SCAN puts the magnetic metals Cr, Fe and Co too low in energy beside many of their compounds, so one that has been made can seem unstable, most of all where that element is among its competing phases.", "r²SCAN can give a metal moments that are too large, or that the real one lacks, and can choose the wrong order.", "r²SCAN's large moments on V made several metals' volumes over 5% too large in our tests."], "values": {"mean_charges_e": {"V": 0.59, "Cr": -0.4, "Mn": -0.63}, "charges_of_unlike_sites_e": {"V1": 0.62, "V2": 0.62, "V3": 0.54}, "mean_basin_volumes_Å3": {"V": 11.4, "Cr": 13.9, "Mn": 14.7}}, "structure": {"cell": {"a": 2.962, "c": 14.757}, "sites": [["V", "1a", 0, 0, 0], ["V", "2g", 0, 0, 0.201], ["V", "2g", 0, 0, 0.4013], ["Cr", "1d", 0.5, 0.5, 0.5], ["Mn", "2h", 0.5, 0.5, 0.1002], ["Mn", "2h", 0.5, 0.5, 0.3001]], "relaxed_in": "r²SCAN", "starting_structure": "a calculated one from the Open Quantum Materials Database"}, "ground_state": {"method": "r²SCAN", "program": "our DFT code", "energy_above_hull_meV_per_atom": 4, "magnetic_order": "ferrimagnetic"}, "run_times": {"this_property": ["Our DFT code, r²SCAN single point with Bader charges (10 atoms, 676 k-points, spin-polarised): 2.3 min on 4 vCPUs (AMD EPYC)."]}}